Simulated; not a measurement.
{"formula": "K4CdPd3O8", "space_group": "C2/m", "property": "electric field gradients and quadrupole couplings", "method": {"name": "r²SCAN", "program": "dft", "known_error": "In our tests on 74 crystals, 83 quadrupole couplings of various elements lay typically 10% from the measured ones, and within 25% four times in five, though small ones can be far off."}, "notes": ["The gradients are for atoms at rest. Vzz is the tensor's principal value of largest size. A coupling is the size of eQVzz/h, for the isotope's tabulated quadrupole moment Q (Stone, IAEA, INDC(NDS)-0833, 2021). A site's number counts its element's sites in the structure's order.", "The remaining notes are on the crystal's structure and ground state.", "The gap of an oxide of Zn, Cd, In or tetravalent Sn in r²SCAN is often half the real one."], "caution": "Some of these results are doubtful; see the notes after them.", "values": {"sites": {"K1": {"Vzz_1e21_V_per_m2": -8.46, "asymmetry": 0.0, "Vzz_axis": "at 21° to its shortest bond (to O)", "isotope": "39K", "quadrupole_coupling_size_MHz": 12.3, "highest_NQR_line_MHz": 6.17}, "K2": {"Vzz_1e21_V_per_m2": -7.86, "asymmetry": 0.11, "Vzz_axis": "at 37° to its shortest bond (to O)", "isotope": "39K", "quadrupole_coupling_size_MHz": 11.5, "highest_NQR_line_MHz": 5.74}, "K3": {"Vzz_1e21_V_per_m2": -5.03, "asymmetry": 0.73, "Vzz_axis": "at 39° to its shortest bond (to O)", "isotope": "39K", "quadrupole_coupling_size_MHz": 7.34, "highest_NQR_line_MHz": 3.98}, "Cd": {"Vzz_1e21_V_per_m2": 24.6, "asymmetry": 0.23}, "Pd1": {"Vzz_1e21_V_per_m2": null}, "Pd2": {"Vzz_1e21_V_per_m2": null}, "O1": {"Vzz_1e21_V_per_m2": -15.4, "asymmetry": 0.39, "isotope": "17O", "quadrupole_coupling_size_MHz": 9.5, "highest_NQR_line_MHz": 2.77}, "O2": {"Vzz_1e21_V_per_m2": -12.0, "asymmetry": 0.43, "isotope": "17O", "quadrupole_coupling_size_MHz": 7.44, "highest_NQR_line_MHz": 2.16}, "O3": {"Vzz_1e21_V_per_m2": 9.98, "asymmetry": 0.96, "isotope": "17O", "quadrupole_coupling_size_MHz": 6.18, "highest_NQR_line_MHz": 1.65}}}, "structure": {"cell": {"a": 12.216, "b": 6.338, "c": 6.737, "beta": 120.95}, "sites": [["K", "2a", 0, 0, 0], ["K", "2b", 0, 0.5, 0], ["K", "4e", 0.25, 0.25, 0], ["Cd", "2c", 0, 0, 0.5], ["Pd", "2d", 0, 0.5, 0.5], ["Pd", "4f", 0.25, 0.25, 0.5], ["O", "4i", 0.2313, 0, 0.2936], ["O", "4i", 0.2454, 0, 0.6907], ["O", "8j", 0.0548, 0.2709, 0.357]], "relaxed_in": "r²SCAN", "starting_structure": "a calculated one from the Alexandria database"}, "ground_state": {"method": "r²SCAN", "program": "dft", "energy_above_hull_meV_per_atom": 37, "magnetic_order": "none"}, "notes_on_the_results": {"notes": ["In 10²¹ V/m², Vzz comes out as −9.78 (asymmetry 0.08) at Pd1 and −5.85 (asymmetry 0.52) at Pd2. That isn't given as a value, since it's what is left of large parts that cancel, on which our codes have disagreed.", "Where the asymmetry is near 1, Vzz's sign and axis say little."]}, "run_times": {"this_property": ["r²SCAN single point with electric field gradients (16 atoms, 180 k-points): 10 s on 16 vCPUs (Intel Xeon)."]}}